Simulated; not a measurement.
{"conductor": "Mo (bcc)", "grain_boundary": "asymmetric 52.2° boundary (3 -4 0)/(2 -11 10) (Σ75)", "guest": "S", "series": ["One S atom in each repeat of the asymmetric 52.2° boundary (3 -4 0)/(2 -11 10) (Σ75) of Mo (bcc)"], "method_of_the_energies": "Plane-wave PAW DFT in our DFT code, at 0 K, without vibrations or spin–orbit coupling. The periodic cell has 296 atoms, and two boundaries about 16 Å apart, which an inversion makes alike. r²SCAN relaxed its atoms (to 0.015 eV/Å, on a coarser mesh, and without the program's test for saddles) and its third vector. The energies are single points on a mesh of 14 k-points in the whole zone, in a single layer along the normal, with a Gaussian smearing of 0.15 eV extrapolated to none, and with the search for lower electronic states on. Those in PBEsol and RPBE are on r²SCAN's structures, scaled evenly to each method's own bulk volume. The plane waves fade out smoothly around 540 eV in r²SCAN, 510 eV in PBEsol and 510 eV in RPBE. The segregation energy is the cost of moving the guest to the boundary from the perfect crystal, so a negative one favours the boundary. In the perfect crystal the guest has the lowest of 3 forms that r²SCAN relaxed, in holes that a learned potential proposed or in an atom's place. That cell is fixed, and has 144 sites and 64 k-points. Any of the host's atoms that are gained or lost count at the bulk's energy. The clean boundary has the same cutoffs and k-points.", "method_of_the_resistance": "Landauer transmission at zero bias between two semi-infinite perfect crystals, from plane-wave PAW DFT in our DFT code, in r²SCAN, PBEsol and LAK (the meta-GGA of Lebeda, Aschebrock and Kümmel), all on one structure. The junction's potential comes from a slab of 437 atoms, with about 15 Å or more of each crystal, k-points that span 38 Å or more, a Gaussian smearing of 0.1 eV and no search for lower electronic states. Each crystal's potential comes from a bulk run of its own. The plane waves fade out smoothly around 540 eV in r²SCAN, 510 eV in PBEsol and 570 eV in LAK. The conductance per area, G, is averaged over the electrons' energies at 300 K, with the atoms at rest, and is summed over 32 inequivalent k-points in r²SCAN, on a fixed mesh of 10×6. With G₁ and G₂ the perfect crystals' ballistic conductances, the specific resistance is 1/G − (1/G₁ + 1/G₂)/2, a formula that takes the arriving electrons' directions to be randomised. 1 fΩ m² is 10⁻¹⁵ Ω m². The junction is one boundary of the periodic cell, cut midway to the next on each side, and not relaxed again. The program's second, refined self-consistent run was left out.", "structure_found_by": "The clean boundary is the lowest that r²SCAN relaxed after a search on learned potentials. The learned potential PET-MAD relaxed one S atom in each of 250 of the boundary's holes, which gave 93 unlike sites that lie within 4 Å of its plane and beside a disturbed atom. This series takes that potential's three lowest, and others spread evenly over its ranks. This one was number 67 from the lowest, and r²SCAN relaxed it, with no annealing. The guests repeat with the cell.", "tests": "For three lone O and C atoms at such boundaries in Ru and Cu, finer meshes at the boundary changed the segregation energy by at most 0.025 eV (2.5%). A finer sum over k-points, with 15 Å of each crystal in place of 11, changed the added resistance by at most 3% of itself. Thicker grains weren't tested with a guest. Without one, grains about 1.7 times as thick changed the resistance by 7% in MoSi2, by 4% in Cu and by under 2% in seven other conductors. On 15 ordered grain boundaries in 11 conductors, 25 Å of each crystal in the slab changed the resistance by at most 0.5%. As a second code, SIESTA with TBtrans repeated 21 of our smaller general boundaries and faults in PBEsol, on the same structures and by the same formula. Of those, 9 had guests, and all were drawn at random. Our DFT code's whole resistance differed from SIESTA's by a median 0.9%, and by at most 19%.", "lab_check": "We found no usable measurement of what a known amount of an impurity adds to a boundary's resistance. On elemental metals' clean boundaries this method missed its lab check, as in earlier studies, since real polycrystals resisted up to several times as much. These energies haven't been compared with measurements.", "geometry": {"chosen": "At random, from the boundaries with unlike planes on the two sides that fit a small periodic cell, are turned by over 15° and lie over 10° from a symmetric one, leaving out those near Σ3 to Σ11. It stands for a general boundary, but isn't a draw from a real film's.", "lower grain": {"plane": "(3 -4 0)", "along_x": "[0 0 -1]"}, "upper grain": {"plane": "(2 -11 10)", "along_x": "[-1 -2 -2]"}, "disorientation_deg": 52.2, "that_smallest_equivalent_rotation's_axis_from_the_boundary's_normal_deg": 90, "sigma": 75, "largest_strain_of_either_grain_in_the_plane_percent": 0.0, "r²SCAN_lattice_constants_A": [3.151, 3.151, 3.151]}, "guests_per_nm2": 0.67, "segregation_energy_eV": {"r²SCAN": -0.27, "PBEsol": -0.03, "RPBE": -0.13}, "resistance": {"r²SCAN": {"specific_resistance_fOhm_m2": 0.991, "conductance_per_fOhm_m2": 0.5434, "perfect_crystal's_ballistic_conductance_per_fOhm_m2": {"lower grain": 1.19, "upper grain": 1.17}, "percent_of_channels_reflected": {"lower grain": 54.2, "upper grain": 53.5}, "percent_that_must_reflect_for_want_of_a_channel_at_the_same_wavevector_of_this_cell": {"lower grain": 6.0, "upper grain": 4.0}, "change_in_the_resistance_on_every_other_k_point_percent": 0.4}, "PBEsol": {"specific_resistance_fOhm_m2": 0.95, "conductance_per_fOhm_m2": 0.5641, "perfect_crystal's_ballistic_conductance_per_fOhm_m2": {"lower grain": 1.22, "upper grain": 1.21}, "percent_of_channels_reflected": {"lower grain": 53.9, "upper grain": 53.3}, "percent_that_must_reflect_for_want_of_a_channel_at_the_same_wavevector_of_this_cell": {"lower grain": 5.0, "upper grain": 4.0}, "change_in_the_resistance_on_every_other_k_point_percent": 0.4}, "LAK": {"specific_resistance_fOhm_m2": 1.04, "conductance_per_fOhm_m2": 0.5195, "perfect_crystal's_ballistic_conductance_per_fOhm_m2": {"lower grain": 1.15, "upper grain": 1.13}, "percent_of_channels_reflected": {"lower grain": 54.6, "upper grain": 53.9}, "percent_that_must_reflect_for_want_of_a_channel_at_the_same_wavevector_of_this_cell": {"lower grain": 6.0, "upper grain": 4.0}, "change_in_the_resistance_on_every_other_k_point_percent": 0.3}}, "its_range_across_methods_as_percent_of_their_mean": 9.5, "resistivity_that_one_such_boundary_across_a_line_every_10_nm_would_add_uOhm_cm": {"r²SCAN": 9.91, "PBEsol": 9.5, "LAK": 10.4}, "the_clean_boundary": {"r²SCAN_energy_J_m2": 2.03, "specific_resistance_fOhm_m2": {"r²SCAN": 0.945, "PBEsol": 0.906, "LAK": 0.999}}, "added_resistance": {"fOhm_m2": {"r²SCAN": 0.047, "PBEsol": 0.044, "LAK": 0.046}, "as_percent_of_the_clean": {"r²SCAN": 4.9, "PBEsol": 4.9, "LAK": 4.6}, "agreement": "Every method has the resistance rise.", "fOhm_m2_on_every_other_k_point": {"r²SCAN": 0.054, "PBEsol": 0.049, "LAK": 0.052}}, "the_boundary": {"about": "In r²SCAN, against the perfect crystal with as many atoms. An atom is disturbed if its dozen or so nearest neighbours lie, as a root mean square, over 0.27 Å from their places on either side. Those counts, the distances and the holes are of the host's atoms alone. A guest's neighbours reach to 1.25 times its shortest bond to another element, allowing for the atoms' sizes.", "guests": [{"height_over_the_boundary's_plane_A": 1.7, "neighbours_A": [["Mo", 2.29], ["Mo", 2.37], ["Mo", 2.38], ["Mo", 2.53], ["Mo", 2.62], ["Mo", 2.63]], "Voronoi_volume_A3": 13.9, "Bader_charge_e": -1.17}], "the_guest_in_the_bulk": {"sort": "in an atom's place", "neighbours_A": [["Mo", 2.56], ["Mo", 2.56], ["Mo", 2.58], ["Mo", 2.59], ["Mo", 2.86], ["Mo", 2.86], ["Mo", 2.89], ["Mo", 2.89], ["Mo", 2.95], ["Mo", 3.17], ["Mo", 3.19], ["Mo", 3.19]], "Voronoi_volume_A3": 15.5, "Bader_charge_e": -1.05}, "farthest_that_a_host_atom_moved_A": 1.71, "with_the_guests": {"repeat's_area_A2": 148.9, "excess_volume_A3_per_A2": 0.32, "disturbed_atoms_per_nm2": 34.2, "thickness_of_their_layer_A": 7.0, "change_in_pairs_within_3.8_A_per_nm2": {"Mo–Mo": -12.8}, "shortest_distances_A": {"Mo–Mo": {"here": 2.45, "in_the_bulk": 2.73}}, "roomiest_hole's_distance_to_its_atoms_A": {"here": 2.37, "in_the_bulk": 1.76}}, "clean": {"repeat's_area_A2": 148.9, "excess_volume_A3_per_A2": 0.23, "disturbed_atoms_per_nm2": 31.6, "thickness_of_their_layer_A": 5.2, "change_in_pairs_within_3.8_A_per_nm2": {"Mo–Mo": -7.4}, "shortest_distances_A": {"Mo–Mo": {"here": 2.39, "in_the_bulk": 2.73}}, "roomiest_hole's_distance_to_its_atoms_A": {"here": 2.23, "in_the_bulk": 1.76}}}, "structure": {"repeat_in_the_plane_A": [[9.4523, 0.0, 0.0], [-3.1508, 15.7539, 0.0]], "lower_crystal": {"fills_the_heights_below_A": -0.158, "vectors_A": [[-3.1508, 0.0, 0.0], [0.0, -15.7539, 0.0], [1.5754, -2.2055, 0.3151]], "atoms_A": [["Mo", 4.726, 7.877, 0.0]]}, "atoms_between_A": [["Mo", 4.724, 7.879, -0.005], ["Mo", -1.575, 7.877, 0.0], ["Mo", 1.577, 7.875, 0.005], ["Mo", 6.325, 5.667, 0.292], ["Mo", 3.175, 5.669, 0.293], ["Mo", 0.026, 5.665, 0.295], ["Mo", 1.61, 3.458, 0.603], ["Mo", 4.757, 3.459, 0.603], ["Mo", 7.908, 3.456, 0.607], ["Mo", 6.311, 1.247, 0.929], ["Mo", 0.012, 1.246, 0.93], ["Mo", 3.167, 1.246, 0.933], ["Mo", 4.704, 14.81, 1.277], ["Mo", -1.591, 14.805, 1.277], ["Mo", 1.556, 14.811, 1.29], ["Mo", 6.263, 12.624, 1.599], ["Mo", -0.038, 12.623, 1.609], ["Mo", 3.107, 12.618, 1.61], ["Mo", -1.615, 10.414, 1.898], ["Mo", 4.688, 10.416, 1.912], ["Mo", 1.537, 10.409, 1.915], ["Mo", 6.287, 8.193, 2.199], ["Mo", 0.0, 8.185, 2.202], ["Mo", 3.149, 8.192, 2.212], ["Mo", 7.912, 5.978, 2.502], ["Mo", 4.755, 5.989, 2.512], ["Mo", 1.616, 5.975, 2.514], ["Mo", 6.353, 3.789, 2.787], ["Mo", 3.205, 3.792, 2.787], ["Mo", 0.057, 3.78, 2.79], ["Mo", 1.612, 1.553, 3.096], ["Mo", 4.764, 1.563, 3.115], ["Mo", 7.904, 1.547, 3.121], ["Mo", 6.254, 15.109, 3.504], ["Mo", 3.097, 15.102, 3.533], ["Mo", -0.038, 15.103, 3.54], ["Mo", 4.651, 12.97, 3.822], ["Mo", -1.65, 12.943, 3.822], ["Mo", 1.498, 12.969, 3.848], ["Mo", 6.227, 10.755, 4.087], ["Mo", -0.075, 10.742, 4.092], ["Mo", 3.075, 10.727, 4.111], ["Mo", -1.608, 8.5, 4.347], ["Mo", 1.593, 8.469, 4.404], ["Mo", 4.702, 8.504, 4.429], ["Mo", 6.346, 6.275, 4.687], ["Mo", 0.074, 6.243, 4.712], ["Mo", 3.22, 6.286, 4.748], ["Mo", 7.996, 4.081, 4.997], ["Mo", 4.84, 4.126, 5.003], ["Mo", 1.695, 4.083, 5.016], ["Mo", 0.127, 1.883, 5.185], ["Mo", 3.272, 1.897, 5.189], ["Mo", 6.388, 1.881, 5.205], ["Mo", -1.733, 15.409, 5.752], ["Mo", 4.533, 15.376, 5.87], ["Mo", 1.403, 15.392, 6.0], ["Mo", 6.108, 13.306, 6.107], ["Mo", 2.925, 13.252, 6.121], ["Mo", -0.208, 13.275, 6.191], ["Mo", 4.553, 11.096, 6.224], ["Mo", 1.405, 11.02, 6.23], ["Mo", -1.749, 11.065, 6.274], ["Mo", -0.064, 8.733, 6.406], ["Mo", 6.25, 8.786, 6.502], ["Mo", 3.187, 8.784, 6.675], ["Mo", 7.861, 6.587, 6.802], ["Mo", 1.77, 6.497, 6.964], ["Mo", 4.872, 6.575, 7.097], ["Mo", 6.532, 4.385, 7.187], ["Mo", 8.196, 1.942, 7.231], ["Mo", 3.408, 4.335, 7.245], ["Mo", 1.973, 1.908, 7.268], ["Mo", 0.224, 4.17, 7.275], ["Mo", 5.107, 2.2, 7.351], ["Mo", 1.256, 9.038, 8.473], ["Mo", -1.471, 9.573, 8.482], ["Mo", 2.764, 11.214, 8.486], ["Mo", 5.365, 10.354, 8.512], ["Mo", 4.302, 13.376, 8.517], ["Mo", 6.926, 12.558, 8.55], ["Mo", 0.077, 11.853, 8.553], ["Mo", 1.598, 14.087, 8.626], ["Mo", -1.041, 14.861, 8.669], ["Mo", 5.795, 15.556, 8.765], ["Mo", -0.13, 6.464, 8.767], ["Mo", 6.248, 0.451, 9.018], ["Mo", 3.54, 1.224, 9.268], ["Mo", 0.815, 2.035, 9.43], ["Mo", 7.596, 2.846, 9.468], ["Mo", 5.02, 3.579, 9.596], ["Mo", 2.364, 4.353, 9.626], ["Mo", 6.624, 5.792, 9.703], ["Mo", 4.141, 6.484, 9.757], ["S", -0.158, 4.446, 9.854], ["Mo", 1.684, 7.272, 10.335], ["Mo", 5.743, 8.65, 10.336], ["Mo", -1.089, 8.073, 10.45], ["Mo", 3.225, 9.437, 10.511], ["Mo", 0.583, 10.247, 10.671], ["Mo", -2.066, 10.945, 10.698], ["Mo", 4.773, 11.666, 10.736], ["Mo", 2.14, 12.421, 10.812], ["Mo", -0.518, 13.142, 10.868], ["Mo", 6.304, 13.87, 10.923], ["Mo", 3.671, 14.588, 11.021], ["Mo", 1.01, 15.291, 11.17], ["Mo", 1.509, 0.269, 11.304], ["Mo", 8.3, 0.989, 11.407], ["Mo", 5.668, 1.733, 11.512], ["Mo", 3.034, 2.489, 11.651], ["Mo", 0.41, 3.216, 11.813], ["Mo", 7.198, 3.983, 11.844], ["Mo", 4.618, 4.714, 11.924], ["Mo", 2.072, 5.462, 12.123], ["Mo", -0.581, 6.145, 12.171], ["Mo", 6.234, 6.896, 12.257], ["Mo", 3.688, 7.668, 12.449], ["Mo", 1.038, 8.423, 12.612], ["Mo", -1.606, 9.156, 12.696], ["Mo", 5.259, 9.882, 12.762], ["Mo", 2.655, 10.625, 12.863], ["Mo", 0.011, 11.38, 12.965], ["Mo", 6.83, 12.109, 13.037], ["Mo", 4.208, 12.829, 13.118], ["Mo", 1.571, 13.56, 13.215], ["Mo", -1.078, 14.288, 13.313], ["Mo", 5.734, 15.009, 13.41], ["Mo", 6.248, -0.018, 13.522], ["Mo", 3.62, 0.718, 13.632], ["Mo", 0.978, 1.432, 13.754], ["Mo", 7.788, 2.176, 13.841], ["Mo", 5.174, 2.918, 13.937], ["Mo", 2.554, 3.645, 14.065], ["Mo", -0.082, 4.389, 14.163], ["Mo", 6.742, 5.125, 14.254], ["Mo", 4.145, 5.864, 14.375], ["Mo", 1.529, 6.607, 14.509], ["Mo", -1.092, 7.325, 14.599], ["Mo", 5.745, 8.084, 14.724], ["Mo", 3.138, 8.833, 14.852], ["Mo", 0.519, 9.575, 14.96], ["Mo", 7.342, 10.309, 15.058], ["Mo", 4.719, 11.052, 15.159], ["Mo", 2.101, 11.785, 15.26], ["Mo", -0.527, 12.52, 15.355], ["Mo", 6.29, 13.248, 15.457], ["Mo", 3.658, 13.978, 15.553], ["Mo", 1.024, 14.708, 15.654], ["Mo", -1.613, 15.434, 15.759]], "upper_crystal": {"fills_the_heights_above_A": 15.812, "vectors_A": [[-9.4523, 0.0, 0.0], [3.1508, -15.7539, 0.0], [-2.6256, 0.7352, 0.105]], "atoms_A": [["Mo", 1.537, -0.32, 15.759]]}}, "run_times": ["relaxations of the guest in the boundary's holes, on the learned potential PET-MAD (296 atoms): 1,533 s on 32 vCPUs (AMD EPYC).", "r²SCAN relaxation of the boundary with its guest, in our DFT code (296 atoms): 579 s on 32 vCPUs (Intel Xeon).", "r²SCAN single points of the grains' perfect crystals, in our DFT code, 2 runs (1 atoms): 7 to 11 s each on one H200.", "r²SCAN relaxation of the clean boundary, in our DFT code (294 atoms): 13 s on one H200.", "relaxations of the guest in the perfect crystal's holes, on the learned potential PET-MAD (145 atoms): 104 s on 32 vCPUs (AMD EPYC).", "r²SCAN relaxation of the guest in the perfect crystal, in our DFT code, 3 runs (144 to 145 atoms): 14 to 29 s each on one H200.", "r²SCAN single point of the perfect supercell, in our DFT code, 2 runs (144 atoms): 8 to 79 s each on one H200.", "r²SCAN single point of the guest in the perfect crystal, in our DFT code (144 atoms): 94 s on one H200.", "PBEsol relaxation of the bulk, in our DFT code (1 atoms): 7 s on 16 vCPUs (AMD EPYC).", "PBEsol single point of the guest in the perfect crystal, in our DFT code (144 atoms): 56 s on one H200.", "PBEsol single point of the perfect supercell, in our DFT code (144 atoms): 38 s on one H200.", "RPBE relaxation of the bulk, in our DFT code (1 atoms): 9 s on 16 vCPUs (AMD EPYC).", "RPBE single point of the guest in the perfect crystal, in our DFT code (144 atoms): 61 s on one H200.", "RPBE single point of the perfect supercell, in our DFT code (144 atoms): 38 s on one H200.", "r²SCAN single point of the bicrystal with its guests, in our DFT code (296 atoms): 191 s on one H100.", "PBEsol single point of the bicrystal with its guests, in our DFT code (296 atoms): 101 s on one H100.", "PBEsol single points of the grains' perfect crystals, in our DFT code (1 atoms): 12 s on one H200.", "RPBE single point of the bicrystal with its guests, in our DFT code (296 atoms): 98 s on one H100.", "RPBE single points of the grains' perfect crystals, in our DFT code (1 atoms): 12 s on one H200.", "r²SCAN single point of the bicrystal, in our DFT code (294 atoms): 154 s on one H200.", "PBEsol single point of the bicrystal, in our DFT code (294 atoms): 83 s on one H200.", "RPBE single point of the bicrystal, in our DFT code (294 atoms): 97 s on one H100.", "r²SCAN transmission in our DFT code (437 atoms): 862 s on one H100.", "PBEsol transmission in our DFT code (437 atoms): 20,549 s on 32 vCPUs (AMD EPYC).", "LAK transmission in our DFT code, in which at least one calculation stopped for want of memory (437 atoms): 6,563 s on 32 vCPUs (Intel Xeon).", "LAK transmission in our DFT code (437 atoms): 977 s on one H100.", "r²SCAN transmission in our DFT code (436 atoms): 521 s on one H200.", "PBEsol transmission in our DFT code (436 atoms): 451 s on one H200.", "LAK transmission in our DFT code (436 atoms): 591 s on one H200.", "r²SCAN relaxation of the boundary with its guests taken out again, in our DFT code (294 atoms): 1,614 s on 32 vCPUs (Intel Xeon)."]}